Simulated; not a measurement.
{"formula": "LaRe4GeSi", "space_group": "Amm2", "property": "plasma frequency and Fermi velocity", "method": {"name": "r²SCAN", "program": "The DFT code and BoltzTraP2 26.3.1", "known_error": "In our tests on 28 metals, its plasma frequencies missed the measured ones by 13% in the median and were mostly too high, most of all in the magnets Fe and FeSn, at 1.7 and 2.6 times the measured."}, "notes": ["BoltzTraP2 interpolated the bands from 1938 irreducible k-points. The sums over the Fermi surface are at 300 K, without spin–orbit coupling. The plasma frequency is Drude's, unscreened. All electrons are taken to have one mean free path λ, which isn't calculated. Correlations that make electrons heavier are left out."], "structure": {"cell": {"a": 4.17, "b": 4.204, "c": 14.22}, "sites": [["La", "2a", 0, 0, 0], ["Re", "2a", 0, 0, 0.2962], ["Re", "2a", 0, 0, 0.6947], ["Re", "2b", 0.5, 0, 0.1903], ["Re", "2b", 0.5, 0, 0.8003], ["Ge", "2b", 0.5, 0, 0.4104], ["Si", "2b", 0.5, 0, 0.5921]], "relaxed_in": "r²SCAN", "starting_structure": "a calculated one from the Open Quantum Materials Database"}, "values": {"plasma_frequency_eV": 3.02, "rms_fermi_velocity_1e5_m_per_s": 3.6, "resistivity_times_mean_free_path_1e-16_ohm_m2": 21.0, "lowest_plasma_frequency_eV": 1.74, "highest_plasma_frequency_eV": 3.8, "resistivity_times_mean_free_path_along_best_axis_1e-16_ohm_m2": 13.6, "resistivity_times_mean_free_path_along_worst_axis_1e-16_ohm_m2": 52.4}, "ground_state": {"method": "r²SCAN", "program": "dft", "energy_above_hull_meV_per_atom": 0, "magnetic_order": "none"}, "notes_on_the_results": {"notes": ["The plasma frequency is 3.80 eV along b, 3.15 along a and 1.74 along c, with a root mean square of 3.02. On their own k-mesh, these sums have 0.48 states per eV and atom at the Fermi level.", "The resistivity times λ is 13.6 × 10⁻¹⁶ Ω m² along b, 19.8 along a and 52.4 along c, with a harmonic mean of 21.0."]}, "run_times": {"this_property": ["r²SCAN single point with band energies (7 atoms, 336 k-points, bands at 116 k-points): 16 s on 4 vCPUs (Intel Xeon).", "r²SCAN single point with band energies, 6 runs (7 atoms, 336 k-points): from 13 s (bands at 290 k-points) to 56 s (bands at 320 k-points) on 16 vCPUs (Intel Xeon), summing to 3.0 min.", "BoltzTraP2, band interpolation and Boltzmann transport, 4 runs (7 atoms, 5 bands): from 3 s (116 irreducible k-points) to 18 s (1,938 irreducible k-points) on 4 vCPUs (AMD EPYC), summing to 28 s.", "Together these used 51 vCPU-minutes."]}}